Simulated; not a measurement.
{"formula": "FeSi", "space_group": "P2_13", "property": "sound speeds, the Debye temperature, and rough estimates of the thermal conductivity", "method": {"name": "Christoffel's equation for sound, starting from the crystal as relaxed in RPBE", "program": "dft", "run_in": "RPBE", "by_quantity": ["Debye temperature, longitudinal speed of sound, transverse speed of sound: RPBE, from the elastic constants"], "in_general": "The elastic constants, from strained cells in the ground state's own method, give the speeds and the Debye temperature. Cahill's model gives the conductivity of a glass, and Slack's formula a rough one for the crystal, with no scattering calculated and the anharmonicity guessed from Poisson's ratio. In our test on 51 measured crystals, with r²SCAN's elastic constants, Slack's was typically off by a factor of 2.6, either way. The ground state's own program gives the stresses. Our own scripts fit the elastic constants to them, and apply the published formulas."}, "structure": {"cell": {"a": 4.475}, "sites": [["Fe", "4a", 0.1142, 0.1142, 0.1142], ["Si", "4a", 0.4093, 0.4093, 0.4093]], "relaxed_in": "RPBE", "starting_structure": "a calculated one from the Materials Project"}, "values": {"longitudinal_sound_speed_of_a_polycrystal_in_km/s": 7.92, "shear_sound_speed_of_a_polycrystal_in_km/s": 4.69, "Debye_mean_of_the_sound_speeds_in_km/s": 5.19, "highest_sound_speed_in_any_direction_in_km/s": 8.09, "lowest_sound_speed_in_any_direction_in_km/s": 4.38, "acoustic_impedance_of_a_polycrystal_in_MRayl": 49.2, "Debye_temperature_from_the_elastic_constants_in_K": 690, "least_lattice_thermal_conductivity_at_300_K_by_Cahill's_model_in_W/(m_K)": 1.44, "lattice_thermal_conductivity_at_300_K_by_Slack's_formula_in_W/(m_K)": 42.2}, "notes_on_the_results": {"notes": ["Sound, from the elastic constants by the DFT code's RPBE: in a polycrystal 7.92 km/s lengthwise and 4.69 in shear, from a bulk modulus of 207 GPa, a shear modulus of 137 GPa and a density of 6.22 g/cm³. Its acoustic impedance is 49.2 MRayl.", "The three waves' speeds in km/s are 7.68, 4.90 and 4.90 along a. Over all directions they range from 4.38 to 8.09.", "Debye temperature: 690 K, from a mean speed of 5.19 km/s, which is over the single crystal's directions and weights the slowest waves most.", "Cahill's model gives 1.44 W/(m K) at 300 K for the conductivity that its lattice would have as a glass, which is roughly the least that it could have.", "Slack's formula gives 42 W/(m K) at 300 K, for 8 atoms in the primitive cell and a Grüneisen parameter of 1.41, which is only guessed from Poisson's ratio, 0.23. No scattering of phonons was calculated."]}, "run_times": {"this_calculation": ["RPBE relaxation in a fixed cell for the elastic constants, 2 runs (8 atoms, 15×15×15 k-mesh): 83 s (4 steps) and 96 s (5 steps) on 16 vCPUs (AMD EPYC)."]}}